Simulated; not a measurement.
{"material": "amorphous SiO₂/largely crystalline HfO₂ with an oxide layer of 50% Al and 50% Ho, at 10.9×10¹⁴ cations/cm²", "family": "thinner and thicker dipole layers between amorphous silica and largely crystalline hafnia", "design": {"dopant": "Al", "codopant": "Ho", "share": 50, "cations": 12}, "added_cations_1e14_per_cm2": {"Al": 5.44, "Ho": 5.44}, "method": "Learned potentials made this structure. NEP89 quenched the two films, and PET-MAD relaxed them, and then, with every mass set to 25 u, melted the middle of the stack at 5000 K, held it at 3200 K for 4.5 ps, cooled it to 1400 K in 9 ps and then to 100 K, and relaxed it. r²SCAN in our DFT code at 500 eV (PAW, Γ point, dipole correction) then relaxed it for up to 12 steps, towards 0.12 eV/Å. Atoms tagged 0 stayed where the potentials put them, and those tagged 2 moved as one body. The undoped stacks' and crystalline oxides' values were calculated beforehand in our DFT code, with the same PAW files. A threshold shift is the vacuum step of a blank, which is the same stack with a layer of HfO₂, less this stack's. The learned potential is poor for open 4f shells, so it melted Y in place of Ho, and only the DFT relaxation tells the two apart. There Ho is trivalent, with its 4f electrons held in the core, so their levels are left out of the gap. The blank's layer has as many cations as this one. What HSE06 adds to the blank is taken from a blank with eight. No cell was tested for whether bonds still join the silica to the hafnia.", "check_against_measurements": "At this dose the method failed its check. With La, Al and Y, mean shifts from the blank were 0.37 V off, where predicting no shift gives 0.29, though the three came out in the measured order. From the stack with no layer, which wasn't the check's zero, they were 0.20 V off. The measured values were interpolated or scaled from other doses, and the other elements and quantities are unchecked at this one. Measured with Al alone, in other stacks: +40 mV for each 10¹⁴/cm² (Suarez-Segovia et al., IEEE Electron Device Letters), and +0.12 V for 0.56 nm of its oxide (Zheng et al., IEEE Transactions on Electron Devices, 2022). No measured shift was compared for Ho.", "limits": "There is no silicon channel, gate metal or fixed charge, and the layer was put at the interface by hand. The potentials have no explicit long-range electrostatics. PET-MAD's energies favour large dipoles more than r²SCAN's do, so it probably exaggerates differences between layers. The slab's free faces can set its gap. The melt's height is fixed by an assumed volume for each oxide, which the added thickness mostly repeats.", "note": "This is one small glass. Its step scatters from glass to glass by 0.6 to 1.2 V, depending on the layer, so only the mean of many is a prediction. A state's shares are as our DFT code divides it among the atoms, and another division would give other shares.", "caution": "Some of these results are doubtful; see the notes after them.", "zero_of_the_shifts": "The blank only adds HfO₂ to HfO₂, which should shift nothing, yet its vacuum step lies 0.41 ± 0.05 V from that of the stack with no layer, for an unknown cause. So the zero of these shifts is unsure by about that much, and those from the blank were mostly more negative than the measured ones. This layer's mean shift is negative from the blank and positive from the stack with no layer, so the calculation doesn't show which way it moves a threshold.", "threshold_shift_of_all_cells_V": {"mean": -0.282, "standard_error": 0.087, "cells": 128, "mean_from_the_stack_with_no_layer": 0.128}, "r2SCAN": {"vacuum_step_hafnia_less_silica_eV": -1.873, "slab_gap_eV": 3.973, "highest_filled_state_shares": {"O": 0.95, "Si": 0.03, "Hf": 0.0, "Ho": 0.02, "Al": 0.0}, "lowest_empty_state_shares": {"O": 0.4, "Si": 0.0, "Hf": 0.6, "Ho": 0.0, "Al": 0.0}, "threshold_shift_V": 0.118, "largest_force_left_eV_per_angstrom": 0.206, "dopants": {"Al": {"effective_coordination_number": 3.9, "oxygen_bond_angstrom": 1.777, "share_of_its_oxygens_on_Si": 0.38, "share_of_its_oxygens_on_Hf": 0.52}, "Ho": {"effective_coordination_number": 5.15, "oxygen_bond_angstrom": 2.245, "share_of_its_oxygens_on_Si": 0.37, "share_of_its_oxygens_on_Hf": 0.57}}, "Si_O_Si_bridges": 41, "oxygens_on_one_Si": 14, "O_O_bonds": 0}, "structure_from_the_learned_potentials": {"cell_angstrom": [10.5, 10.5, 30.0], "elements": "O Si O Si O O O O O O Si O Si O O O O Si O Si O O O Si O O Si O O O O Si Si Si O O Si O Si O O O O O O O Si Si Si O Si O Si Si O Si O O O O Si O Si Si O O O O O O Si O O Hf O O Hf Hf Hf Hf O Hf O O Hf O Hf Hf Hf Hf O Hf O O O Hf O O Hf Hf O O O O O O O O O O O Hf Hf O O O O O Hf O Hf Hf O Hf Hf O O O Hf O O O O O O O Hf O O O O O O O O O Ho O Al O Al Ho O Ho O Ho Ho O O O O Al O O O O O O Al O O Ho Al Al", "tags": "011100111010010010100100011001100000111000110001110100000111101111111011211212222112122221111221122112222122121211212221211211122221121111121211111111111111111111111111111111", "positions_angstrom": [[3.092, 1.121, 7.6], [2.772, 6.787, 11.433], [5.298, 5.77, 9.84], [7.025, 8.484, 11.204], [2.183, 6.984, 5.809], [3.866, 6.94, 7.85], [1.798, 1.985, 9.818], [10.33, 6.041, 10.671], [3.884, 5.478, 16.69], [9.058, 6.115, 8.518], [2.807, 9.691, 10.545], [5.565, 9.463, 7.442], [1.804, 0.98, 8.566], [1.667, 10.08, 11.659], [3.583, 2.873, 5.786], [0.832, 9.074, 6.448], [8.534, 8.454, 11.725], [8.568, 6.41, 7.008], [2.005, 9.978, 9.182], [7.041, 9.083, 8.004], [3.903, 4.361, 8.083], [6.048, 5.761, 15.057], [1.005, 6.893, 8.121], [4.42, 4.039, 6.569], [9.868, 6.897, 6.119], [4.059, 6.157, 12.219], [5.004, 0.204, 12.085], [9.535, 0.22, 5.44], [8.294, 2.97, 8.069], [1.348, 3.98, 11.23], [3.313, 8.207, 10.798], [8.001, 0.454, 5.972], [0.483, 0.132, 6.174], [3.167, 1.306, 5.995], [6.786, 10.088, 5.234], [8.024, 4.979, 6.385], [5.567, 3.002, 11.253], [8.084, 3.651, 14.472], [9.651, 3.435, 13.98], [7.524, 7.674, 7.25], [7.779, 2.079, 5.794], [0.487, 0.898, 7.621], [6.975, 8.831, 9.605], [4.208, 3.682, 14.771], [7.997, 10.326, 7.502], [5.934, 3.531, 6.776], [3.774, 6.914, 6.205], [8.253, 2.582, 9.667], [2.447, 2.799, 11.1], [10.124, 8.441, 9.647], [7.532, 3.424, 6.718], [9.889, 1.991, 13.335], [3.947, 5.738, 8.956], [5.308, 9.598, 5.845], [4.627, 8.132, 5.494], [0.841, 7.464, 6.597], [4.285, 0.281, 5.428], [6.227, 9.666, 11.99], [6.495, 7.034, 11.692], [8.805, 1.145, 10.086], [10.328, 4.509, 11.235], [4.343, 5.45, 5.741], [10.286, 6.914, 9.252], [5.456, 5.838, 11.467], [6.661, 2.756, 10.089], [1.528, 7.006, 12.406], [4.004, 3.189, 10.76], [2.722, 5.894, 10.032], [9.208, 3.669, 10.462], [1.712, 0.873, 5.363], [4.966, 4.735, 15.712], [4.11, 0.172, 10.7], [3.79, 3.137, 22.759], [8.798, 10.22, 17.244], [4.56, 1.007, 15.854], [8.99, 8.384, 24.713], [4.006, 10.145, 20.655], [10.287, 3.132, 24.342], [2.376, 8.385, 23.241], [5.039, 3.133, 24.343], [6.511, 10.133, 22.951], [1.365, 1.52, 19.069], [7.562, 8.469, 17.29], [9.039, 6.632, 22.756], [9.166, 3.174, 20.658], [8.99, 1.386, 24.713], [10.287, 6.632, 24.341], [10.288, 10.132, 24.342], [7.624, 1.383, 23.238], [9.157, 6.581, 20.684], [0.058, 8.064, 20.056], [4.094, 3.074, 20.594], [2.671, 1.325, 20.911], [9.039, 10.132, 22.756], [3.741, 8.386, 24.717], [9.099, 7.098, 16.978], [5.201, 8.384, 20.716], [3.741, 4.889, 24.718], [2.375, 4.886, 23.242], [4.111, 6.58, 20.667], [8.848, 6.605, 14.982], [0.931, 4.883, 24.764], [3.741, 1.386, 24.716], [8.99, 4.884, 24.714], [1.262, 6.635, 22.953], [1.462, 0.629, 14.567], [9.041, 3.133, 22.755], [6.184, 8.382, 24.762], [0.309, 3.268, 18.273], [6.512, 3.132, 22.953], [5.315, 2.862, 19.009], [5.038, 10.132, 24.343], [3.826, 10.348, 17.29], [5.157, 10.218, 18.825], [6.183, 1.382, 24.764], [0.277, 5.779, 17.621], [1.261, 3.133, 22.954], [1.262, 10.135, 22.953], [7.625, 4.883, 23.238], [7.93, 1.459, 21.096], [2.374, 1.384, 23.242], [6.743, 8.317, 19.271], [5.29, 6.83, 18.679], [7.624, 8.383, 23.238], [6.665, 1.393, 19.365], [2.596, 5.09, 21.021], [7.961, 3.035, 19.099], [3.79, 10.134, 22.758], [5.038, 6.632, 24.342], [6.511, 6.632, 22.951], [3.79, 6.636, 22.758], [7.965, 4.919, 21.125], [8.9, 0.638, 15.481], [0.932, 8.383, 24.765], [8.07, 6.652, 18.97], [5.214, 1.267, 20.924], [1.45, 4.912, 19.186], [5.153, 4.901, 20.575], [10.429, 4.935, 20.434], [0.932, 1.382, 24.766], [2.616, 3.278, 19.195], [6.183, 4.882, 24.764], [2.656, 8.343, 21.138], [2.626, 6.832, 18.954], [10.26, 0.347, 18.513], [0.062, 1.735, 20.667], [6.553, 1.951, 15.532], [9.916, 4.649, 12.852], [10.073, 4.232, 16.969], [3.657, 8.49, 16.809], [3.902, 6.971, 17.551], [9.982, 7.406, 13.061], [5.628, 1.721, 12.289], [9.913, 10.068, 10.985], [7.921, 8.228, 21.051], [9.479, 10.219, 20.596], [2.695, 2.288, 15.361], [2.455, 2.064, 12.539], [7.802, 10.071, 19.252], [10.103, 8.704, 16.742], [0.094, 3.657, 15.349], [2.327, 0.383, 13.064], [7.134, 1.09, 17.35], [5.998, 4.395, 11.989], [6.002, 3.797, 16.616], [2.455, 9.892, 19.111], [2.352, 1.271, 17.285], [8.412, 4.921, 16.877], [7.697, 5.224, 15.22], [10.136, 9.558, 13.287], [3.982, 10.372, 13.28], [6.578, 4.678, 18.656], [1.731, 8.327, 19.63], [10.18, 0.486, 14.273]]}, "structure_after_r2SCAN": {"cell_angstrom": [10.5, 10.5, 30.0], "elements": "O Si O Si O O O O O O Si O Si O O O O Si O Si O O O Si O O Si O O O O Si Si Si O O Si O Si O O O O O O O Si Si Si O Si O Si Si O Si O O O O Si O Si Si O O O O O O Si O O Hf O O Hf Hf Hf Hf O Hf O O Hf O Hf Hf Hf Hf O Hf O O O Hf O O Hf Hf O O O O O O O O O O O Hf Hf O O O O O Hf O Hf Hf O Hf Hf O O O Hf O O O O O O O Hf O O O O O O O O O Ho O Al O Al Ho O Ho O Ho Ho O O O O Al O O O O O O Al O O Ho Al Al", "tags": "011100111010010010100100011001100000111000110001110100000111101111111011211212222112122221111221122112222122121211212221211211122221121111121211111111111111111111111111111111", "positions_angstrom": [[3.092, 1.121, 7.6], [2.831, 6.86, 11.38], [5.314, 5.763, 9.829], [7.12, 8.506, 11.162], [2.183, 6.984, 5.809], [3.866, 6.94, 7.85], [1.792, 1.991, 9.823], [10.432, 6.14, 10.6], [3.723, 6.154, 16.131], [9.058, 6.115, 8.518], [2.913, 9.729, 10.527], [5.565, 9.463, 7.442], [1.804, 0.98, 8.566], [1.816, 10.101, 11.671], [3.583, 2.873, 5.786], [0.832, 9.074, 6.448], [8.654, 8.503, 11.583], [8.568, 6.41, 7.008], [2.009, 10.0, 9.213], [7.041, 9.083, 8.004], [3.903, 4.361, 8.083], [5.823, 6.174, 14.376], [1.005, 6.893, 8.121], [4.42, 4.039, 6.569], [9.868, 6.897, 6.119], [4.119, 6.269, 12.178], [5.111, 0.198, 12.053], [9.535, 0.22, 5.44], [8.294, 2.97, 8.069], [1.353, 3.988, 11.277], [3.407, 8.231, 10.679], [8.001, 0.454, 5.972], [0.483, 0.132, 6.174], [3.167, 1.306, 5.995], [6.786, 10.088, 5.234], [8.024, 4.979, 6.385], [5.576, 3.028, 11.234], [7.968, 3.957, 14.185], [9.574, 3.783, 13.904], [7.524, 7.674, 7.25], [7.779, 2.079, 5.794], [0.487, 0.898, 7.621], [6.96, 8.848, 9.587], [3.707, 4.288, 14.272], [7.997, 10.326, 7.502], [5.934, 3.531, 6.776], [3.774, 6.914, 6.205], [8.297, 2.637, 9.672], [2.454, 2.81, 11.088], [10.068, 8.515, 9.459], [7.532, 3.424, 6.718], [10.31, 2.422, 13.445], [3.947, 5.738, 8.956], [5.308, 9.598, 5.845], [4.627, 8.132, 5.494], [0.841, 7.464, 6.597], [4.285, 0.281, 5.428], [6.367, 9.711, 11.956], [6.607, 7.045, 11.632], [8.903, 1.231, 10.116], [10.365, 4.625, 11.178], [4.343, 5.45, 5.741], [10.272, 6.971, 9.192], [5.506, 5.892, 11.448], [6.704, 2.755, 10.12], [1.6, 7.134, 12.345], [4.015, 3.18, 10.742], [2.738, 5.888, 10.04], [9.227, 3.772, 10.438], [1.712, 0.873, 5.363], [4.632, 5.301, 15.092], [4.229, 0.203, 10.658], [3.496, 3.816, 22.175], [8.411, 10.788, 16.713], [4.01, 1.697, 15.279], [8.696, 9.062, 24.129], [3.636, 10.845, 20.019], [9.993, 3.811, 23.757], [2.082, 9.063, 22.656], [4.745, 3.811, 23.759], [6.216, 10.811, 22.367], [0.95, 2.159, 18.617], [7.196, 9.036, 16.732], [8.745, 7.31, 22.171], [8.843, 3.795, 20.03], [8.696, 2.064, 24.129], [9.993, 7.31, 23.757], [9.994, 10.81, 23.758], [7.33, 2.061, 22.654], [8.823, 7.208, 20.134], [-0.306, 8.687, 19.493], [3.755, 3.744, 20.005], [2.336, 2.006, 20.353], [8.745, 10.81, 22.172], [3.447, 9.064, 24.132], [8.73, 7.656, 16.508], [4.863, 9.113, 20.103], [3.446, 5.568, 24.133], [2.08, 5.564, 22.658], [3.792, 7.284, 20.085], [8.637, 6.962, 14.562], [0.637, 5.562, 24.179], [3.446, 2.064, 24.132], [8.696, 5.563, 24.13], [0.968, 7.313, 22.368], [1.516, 0.654, 14.551], [8.746, 3.812, 22.171], [5.89, 9.06, 24.177], [-0.301, 3.921, 18.17], [6.218, 3.811, 22.368], [4.891, 3.539, 18.379], [4.744, 10.81, 23.758], [3.154, 11.049, 16.636], [4.552, 11.071, 18.144], [5.889, 2.061, 24.18], [-0.16, 6.375, 17.274], [0.967, 3.812, 22.37], [0.968, 10.813, 22.369], [7.331, 5.561, 22.654], [7.575, 2.115, 20.486], [2.08, 2.063, 22.658], [6.417, 8.9, 18.712], [4.924, 7.502, 18.131], [7.33, 9.062, 22.654], [6.254, 2.056, 18.72], [2.3, 5.79, 20.496], [7.514, 3.692, 18.525], [3.496, 10.813, 22.174], [4.744, 7.311, 23.757], [6.216, 7.311, 22.367], [3.496, 7.314, 22.173], [7.636, 5.549, 20.546], [8.751, 0.998, 14.954], [0.638, 9.062, 24.181], [7.7, 7.255, 18.435], [4.872, 1.95, 20.33], [1.093, 5.6, 18.811], [4.804, 5.575, 19.966], [10.138, 5.62, 20.116], [0.638, 2.061, 24.181], [2.185, 3.959, 18.691], [5.889, 5.56, 24.179], [2.328, 9.015, 20.533], [2.273, 7.473, 18.405], [9.799, 1.024, 17.995], [-0.313, 2.273, 20.238], [5.995, 2.477, 14.922], [9.909, 4.928, 12.745], [9.61, 4.808, 16.756], [3.196, 9.128, 16.299], [3.544, 7.622, 16.99], [10.056, 7.6, 12.929], [5.644, 1.77, 12.337], [10.062, 10.118, 10.809], [7.597, 8.885, 20.481], [9.028, 10.861, 20.019], [2.105, 2.933, 14.71], [2.511, 2.053, 12.53], [7.311, 10.709, 18.689], [9.785, 9.233, 16.338], [-0.116, 4.198, 15.285], [2.48, 0.348, 13.118], [6.777, 1.678, 16.693], [5.979, 4.417, 11.989], [5.667, 4.334, 15.979], [1.947, 10.592, 18.556], [1.804, 2.102, 16.764], [7.987, 5.479, 16.484], [7.422, 5.591, 14.765], [10.176, 9.811, 13.053], [4.117, 10.277, 13.229], [6.138, 5.306, 18.042], [1.351, 8.981, 19.053], [10.237, 0.697, 14.088]]}, "notes_on_the_results": {"known_limit": "Where our DFT code holds a lanthanide's 4f shell in the core, it uses pslibrary's PAW files with an added f projector. That projector was set by agreement with VASP, so a repeat in VASP isn't wholly independent. "}, "run_times": ["melt and quench of 2 cells with the learned potential PET-MAD, 64 runs (174 atoms): 2,247 to 5,195 s each on 4 vCPUs (AMD EPYC, Intel Xeon).", "r²SCAN relaxation in our DFT code, 128 runs (174 atoms): 154 to 872 s each on 16 vCPUs (AMD EPYC, Intel Xeon).", "HSE06 single point in our DFT code, 4 runs (174 atoms): 819 to 1,365 s each on 16 vCPUs (AMD EPYC, Intel Xeon)."]}